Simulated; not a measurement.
{"series": "Hf0.5Zr0.5O2 with 1 X on cation sites, 1 anion vacancy and 1 uncompensated anion vacancy, in a cell of 32 formula units, stress-free", "what_changes": "the element X", "about": "These values are gathered from the members' own records, and the series may have further members that aren't given here. A pair of members is compared in the methods that have both. The methods disagree on it if two put it in opposite orders, each by more than any stated margin, and it's otherwise too close to tell if one is within that margin. Signs are counted likewise. A percentage is null where the mean size is within the margin. Agreement between methods doesn't show that they're right.", "quantities": [{"quantity": "the monoclinic (P2₁/c) phase's energy over the polar phase's, in meV per formula unit", "methods_and_checks": ["DFT, from structures that the learned potential PET-MAD proposed. Each semilocal functional has its own relaxations, and any other method is a single point on those of r²SCAN+rVV10. The nearest checks against measurements follow, for r²SCAN+rVV10. The tetragonal phase's energy over the monoclinic's at 0 K, against the heats of that change in hot HfO2 and ZrO2: 28% too high on 2 values (mark 30%); the change is 98% off. This missed our marks. Whether the dopants with which one lab found a high remanent polarisation (Y, La, Sr, Ba, Nd, Sm and Er) favour polar over monoclinic HfO2, at 6.25%, more than those with a low one (Al, Ga, In, Mg, Co and Ni): 42 of 42 pairs go the right way. This met our marks. The order within either group wasn't tested. Which way HfO2's phases move with more Y, Sr, Ba, Mg or Ce, against experiment: 5 of 6 go the right way. This met our marks. The wrong one is Mg's."], "members": [{"member": "Mg", "r²SCAN+rVV10": -30.9, "r²SCAN": -47.3, "PBEsol": -47.9, "LDA": -35.2, "HSE06": -58.6}, {"member": "Ca", "r²SCAN+rVV10": -24.0, "r²SCAN": -40.6, "PBEsol": -41.8, "LDA": -28.8, "HSE06": -51.7}, {"member": "Sr", "r²SCAN+rVV10": -22.3, "r²SCAN": -37.4, "PBEsol": -37.8, "LDA": -25.1, "HSE06": -46.9}], "agreement": {"margin": 2.0, "all methods": {"on_each_member's_sign": {"agree": 3, "disagree": 0}, "on_each_pair's_order": {"agree": 2, "disagree": 0, "too_close_to_tell": 1}}, "r²SCAN against r²SCAN+rVV10": {"on_each_member's_sign": {"agree": 3, "disagree": 0}, "on_each_pair's_order": {"agree": 2, "disagree": 0, "too_close_to_tell": 1}, "mean_difference": -16.0, "mean_absolute_difference_as_percent_of_the_mean_size": 62.3, "mean_absolute_difference_in_changes_between_members_as_percent_of_their_mean_size": 17.4}, "PBEsol against r²SCAN+rVV10": {"on_each_member's_sign": {"agree": 3, "disagree": 0}, "on_each_pair's_order": {"agree": 2, "disagree": 0, "too_close_to_tell": 1}, "mean_difference": -16.8, "mean_absolute_difference_as_percent_of_the_mean_size": 65.2, "mean_absolute_difference_in_changes_between_members_as_percent_of_their_mean_size": 26.7}, "LDA against r²SCAN+rVV10": {"on_each_member's_sign": {"agree": 3, "disagree": 0}, "on_each_pair's_order": {"agree": 2, "disagree": 0, "too_close_to_tell": 1}, "mean_difference": -3.97, "mean_absolute_difference_as_percent_of_the_mean_size": 15.4, "mean_absolute_difference_in_changes_between_members_as_percent_of_their_mean_size": 23.3}, "HSE06 against r²SCAN+rVV10": {"on_each_member's_sign": {"agree": 3, "disagree": 0}, "on_each_pair's_order": {"agree": 2, "disagree": 0, "too_close_to_tell": 1}, "mean_difference": -26.7, "mean_absolute_difference_as_percent_of_the_mean_size": 103.6, "mean_absolute_difference_in_changes_between_members_as_percent_of_their_mean_size": 36.0}}}, {"quantity": "the tetragonal (P4₂/nmc) phase's energy over the polar phase's, in meV per formula unit", "methods_and_checks": ["DFT, from structures that the learned potential PET-MAD proposed. Each semilocal functional has its own relaxations, and any other method is a single point on those of r²SCAN+rVV10. The nearest checks against measurements follow, for r²SCAN+rVV10. The tetragonal phase's energy over the monoclinic's at 0 K, against the heats of that change in hot HfO2 and ZrO2: 28% too high on 2 values (mark 30%); the change is 98% off. This missed our marks. Whether the dopants with which one lab found a high remanent polarisation (Y, La, Sr, Ba, Nd, Sm and Er) favour polar over monoclinic HfO2, at 6.25%, more than those with a low one (Al, Ga, In, Mg, Co and Ni): 42 of 42 pairs go the right way. This met our marks. The order within either group wasn't tested. Which way HfO2's phases move with more Y, Sr, Ba, Mg or Ce, against experiment: 5 of 6 go the right way. This met our marks. The wrong one is Mg's."], "members": [{"member": "Mg", "note": "Its own record lists a doubt. In r²SCAN, the tetragonal phase relaxed to a structure nearer to the polar phase.", "r²SCAN+rVV10": 33.1, "PBEsol": 31.3, "LDA": 20.3, "HSE06": 33.9}, {"member": "Ca", "r²SCAN+rVV10": 30.6, "r²SCAN": 33.9, "PBEsol": 29.1, "LDA": 17.1, "HSE06": 32.3}, {"member": "Sr", "note": "Its own record lists a doubt. The cell that is listed as tetragonal is so only on average. It has distorted with the cell's own period, and only 39% of the Hf and Zr that could have eight bonds keep them. An undistorted tetragonal phase would lie higher.", "r²SCAN+rVV10": 21.6, "r²SCAN": 24.2, "PBEsol": 19.0, "LDA": 11.0, "HSE06": 22.2}], "agreement": {"margin": 2.0, "all methods": {"on_each_member's_sign": {"agree": 3, "disagree": 0}, "on_each_pair's_order": {"agree": 2, "disagree": 0, "too_close_to_tell": 1}}, "PBEsol against r²SCAN+rVV10": {"on_each_member's_sign": {"agree": 3, "disagree": 0}, "on_each_pair's_order": {"agree": 3, "disagree": 0}, "mean_difference": -1.97, "mean_absolute_difference_as_percent_of_the_mean_size": 6.9, "mean_absolute_difference_in_changes_between_members_as_percent_of_their_mean_size": 9.6}, "LDA against r²SCAN+rVV10": {"on_each_member's_sign": {"agree": 3, "disagree": 0}, "on_each_pair's_order": {"agree": 3, "disagree": 0}, "mean_difference": -12.3, "mean_absolute_difference_as_percent_of_the_mean_size": 43.3, "mean_absolute_difference_in_changes_between_members_as_percent_of_their_mean_size": 25.2}, "HSE06 against r²SCAN+rVV10": {"on_each_member's_sign": {"agree": 3, "disagree": 0}, "on_each_pair's_order": {"agree": 2, "disagree": 0, "too_close_to_tell": 1}, "mean_difference": 1.03, "mean_absolute_difference_as_percent_of_the_mean_size": 3.6, "mean_absolute_difference_in_changes_between_members_as_percent_of_their_mean_size": 9.6}, "r²SCAN against r²SCAN+rVV10": {"on_each_member's_sign": {"agree": 2, "disagree": 0}, "on_each_pair's_order": {"agree": 1, "disagree": 0}, "mean_difference": 2.95, "mean_absolute_difference_as_percent_of_the_mean_size": 11.3, "mean_absolute_difference_in_changes_between_members_as_percent_of_their_mean_size": 7.8}}}, {"quantity": "the polar phase's gap, in eV", "methods_and_checks": ["DFT, from structures that the learned potential PET-MAD proposed. Each semilocal functional has its own relaxations, and any other method is a single point on those of r²SCAN+rVV10. The gap counts a defect's level. The nearest checks against measurements follow. The HSE06 gap, against a film of Hf0.5Zr0.5O2: 6% too high on 1 value (mark 10%). This met our marks."], "members": [{"member": "Mg", "r²SCAN+rVV10": 1.75, "r²SCAN": 1.74, "PBEsol": 1.41, "LDA": 1.38, "HSE06": 2.4}, {"member": "Ca", "r²SCAN+rVV10": 1.64, "r²SCAN": 1.67, "PBEsol": 1.34, "LDA": 1.26, "HSE06": 2.32}, {"member": "Sr", "r²SCAN+rVV10": 1.67, "r²SCAN": 1.67, "PBEsol": 1.33, "LDA": 1.26, "HSE06": 2.3}], "agreement": {"margin": 0.03, "all methods": {"on_each_member's_sign": {"agree": 3, "disagree": 0}, "on_each_pair's_order": {"agree": 2, "disagree": 0, "too_close_to_tell": 1}}, "r²SCAN against r²SCAN+rVV10": {"on_each_member's_sign": {"agree": 3, "disagree": 0}, "on_each_pair's_order": {"agree": 2, "disagree": 0, "too_close_to_tell": 1}, "mean_difference": 0.00667, "mean_absolute_difference_as_percent_of_the_mean_size": 0.8, "mean_absolute_difference_in_changes_between_members_as_percent_of_their_mean_size": 36.4}, "PBEsol against r²SCAN+rVV10": {"on_each_member's_sign": {"agree": 3, "disagree": 0}, "on_each_pair's_order": {"agree": 2, "disagree": 0, "too_close_to_tell": 1}, "mean_difference": -0.327, "mean_absolute_difference_as_percent_of_the_mean_size": 19.4, "mean_absolute_difference_in_changes_between_members_as_percent_of_their_mean_size": 36.4}, "LDA against r²SCAN+rVV10": {"on_each_member's_sign": {"agree": 3, "disagree": 0}, "on_each_pair's_order": {"agree": 2, "disagree": 0, "too_close_to_tell": 1}, "mean_difference": -0.387, "mean_absolute_difference_as_percent_of_the_mean_size": 22.9, "mean_absolute_difference_in_changes_between_members_as_percent_of_their_mean_size": 36.4}, "HSE06 against r²SCAN+rVV10": {"on_each_member's_sign": {"agree": 3, "disagree": 0}, "on_each_pair's_order": {"agree": 2, "disagree": 0, "too_close_to_tell": 1}, "mean_difference": 0.653, "mean_absolute_difference_as_percent_of_the_mean_size": 38.7, "mean_absolute_difference_in_changes_between_members_as_percent_of_their_mean_size": 45.5}}}, {"quantity": "the barrier to uniform reversal by the tetragonal structure, in meV per formula unit", "methods_and_checks": ["DFT, from structures that the learned potential PET-MAD proposed. Each semilocal functional has its own relaxations, and any other method is a single point on those of r²SCAN+rVV10. A barrier is its top over the starting state, so it leaves out the larger climb from any lower structure on the way. Barriers have no measured values. The nearest checks against measurements follow, for r²SCAN+rVV10. The steepest slope of a uniform reversal's energy against its polarisation, on the route where it's least, against the coercive fields along c of (111) HfO2 films with Ce, Y or Zr: 7.7 times as large on 5 values (mark 50%). This missed our marks. Films switch by nuclei and moving walls."], "members": [{"member": "Mg", "r²SCAN+rVV10": 52.3, "r²SCAN": 51.4, "PBEsol": 49.9, "LDA": 47.6, "HSE06": 48.6}, {"member": "Ca", "r²SCAN+rVV10": 51.0, "r²SCAN": 50.0, "PBEsol": 49.1, "LDA": 47.9, "HSE06": 47.4}, {"member": "Sr", "r²SCAN+rVV10": 55.9, "r²SCAN": 53.9, "PBEsol": 52.7, "LDA": 52.4, "HSE06": 51.1}], "agreement": {"margin": 2.0, "all methods": {"on_each_member's_sign": {"agree": 3, "disagree": 0}, "on_each_pair's_order": {"agree": 2, "disagree": 0, "too_close_to_tell": 1}}, "r²SCAN against r²SCAN+rVV10": {"on_each_member's_sign": {"agree": 3, "disagree": 0}, "on_each_pair's_order": {"agree": 2, "disagree": 0, "too_close_to_tell": 1}, "mean_difference": -1.3, "mean_absolute_difference_as_percent_of_the_mean_size": 2.4, "mean_absolute_difference_in_changes_between_members_as_percent_of_their_mean_size": 22.4}, "PBEsol against r²SCAN+rVV10": {"on_each_member's_sign": {"agree": 3, "disagree": 0}, "on_each_pair's_order": {"agree": 2, "disagree": 0, "too_close_to_tell": 1}, "mean_difference": -2.5, "mean_absolute_difference_as_percent_of_the_mean_size": 4.7, "mean_absolute_difference_in_changes_between_members_as_percent_of_their_mean_size": 26.5}, "LDA against r²SCAN+rVV10": {"on_each_member's_sign": {"agree": 3, "disagree": 0}, "on_each_pair's_order": {"agree": 2, "disagree": 0, "too_close_to_tell": 1}, "mean_difference": -3.77, "mean_absolute_difference_as_percent_of_the_mean_size": 7.1, "mean_absolute_difference_in_changes_between_members_as_percent_of_their_mean_size": 32.7}, "HSE06 against r²SCAN+rVV10": {"on_each_member's_sign": {"agree": 3, "disagree": 0}, "on_each_pair's_order": {"agree": 2, "disagree": 0, "too_close_to_tell": 1}, "mean_difference": -4.03, "mean_absolute_difference_as_percent_of_the_mean_size": 7.6, "mean_absolute_difference_in_changes_between_members_as_percent_of_their_mean_size": 24.5}}}, {"quantity": "the barrier to uniform reversal across the cation planes, in meV per formula unit", "methods_and_checks": ["DFT, from structures that the learned potential PET-MAD proposed. Each semilocal functional has its own relaxations, and any other method is a single point on those of r²SCAN+rVV10. A barrier is its top over the starting state, so it leaves out the larger climb from any lower structure on the way. Barriers have no measured values. The nearest checks against measurements follow, for r²SCAN+rVV10. The steepest slope of a uniform reversal's energy against its polarisation, on the route where it's least, against the coercive fields along c of (111) HfO2 films with Ce, Y or Zr: 7.7 times as large on 5 values (mark 50%). This missed our marks. Films switch by nuclei and moving walls."], "members": [{"member": "Mg", "r²SCAN+rVV10": 141.8, "r²SCAN": 153.6, "PBEsol": 142.7, "LDA": 139.3, "HSE06": 170.1}, {"member": "Ca", "r²SCAN+rVV10": 148.6, "r²SCAN": 161.1, "PBEsol": 149.2, "LDA": 146.6, "HSE06": 178.5}, {"member": "Sr", "r²SCAN+rVV10": 142.5, "r²SCAN": 155.3, "PBEsol": 143.7, "LDA": 140.8, "HSE06": 172.2}], "agreement": {"margin": 2.0, "all methods": {"on_each_member's_sign": {"agree": 3, "disagree": 0}, "on_each_pair's_order": {"agree": 2, "disagree": 0, "too_close_to_tell": 1}}, "r²SCAN against r²SCAN+rVV10": {"on_each_member's_sign": {"agree": 3, "disagree": 0}, "on_each_pair's_order": {"agree": 2, "disagree": 0, "too_close_to_tell": 1}, "mean_difference": 12.4, "mean_absolute_difference_as_percent_of_the_mean_size": 8.6, "mean_absolute_difference_in_changes_between_members_as_percent_of_their_mean_size": 14.7}, "PBEsol against r²SCAN+rVV10": {"on_each_member's_sign": {"agree": 3, "disagree": 0}, "on_each_pair's_order": {"agree": 2, "disagree": 0, "too_close_to_tell": 1}, "mean_difference": 0.9, "mean_absolute_difference_as_percent_of_the_mean_size": 0.6, "mean_absolute_difference_in_changes_between_members_as_percent_of_their_mean_size": 8.8}, "LDA against r²SCAN+rVV10": {"on_each_member's_sign": {"agree": 3, "disagree": 0}, "on_each_pair's_order": {"agree": 2, "disagree": 0, "too_close_to_tell": 1}, "mean_difference": -2.07, "mean_absolute_difference_as_percent_of_the_mean_size": 1.4, "mean_absolute_difference_in_changes_between_members_as_percent_of_their_mean_size": 11.8}, "HSE06 against r²SCAN+rVV10": {"on_each_member's_sign": {"agree": 3, "disagree": 0}, "on_each_pair's_order": {"agree": 2, "disagree": 0, "too_close_to_tell": 1}, "mean_difference": 29.3, "mean_absolute_difference_as_percent_of_the_mean_size": 20.3, "mean_absolute_difference_in_changes_between_members_as_percent_of_their_mean_size": 23.5}}}, {"quantity": "the polarisation that reverses by the tetragonal structure, in μC/cm²", "methods_and_checks": ["DFT, from structures that the learned potential PET-MAD proposed. Each semilocal functional has its own relaxations, and any other method is a single point on those of r²SCAN+rVV10. The nearest checks against measurements follow, for r²SCAN+rVV10. The polarisation by the tetragonal route, against spontaneous ones inferred from Y-doped HfO2 films: 12% off on 3 values (mark 20%). This met our marks. That polarisation, against √3 times the remanent one of (111) HfO2 films with Ce, Y or Zr: 2.1 times as large on 5 values (mark 20%); the changes are 46% off; 2 of 2 go the right way. This missed our marks. A remanent value counts only the part of a film that is polar and switches."], "members": [{"member": "Mg", "r²SCAN+rVV10": 50.0, "r²SCAN": 48.3, "PBEsol": 50.7, "LDA": 52.6}, {"member": "Ca", "r²SCAN+rVV10": 48.7, "r²SCAN": 47.1, "PBEsol": 49.6, "LDA": 51.4}, {"member": "Sr", "r²SCAN+rVV10": 47.9, "r²SCAN": 46.3, "PBEsol": 48.9, "LDA": 50.6}], "agreement": {"margin": 0.3, "all methods": {"on_each_member's_sign": {"agree": 3, "disagree": 0}, "on_each_pair's_order": {"agree": 3, "disagree": 0}}, "r²SCAN against r²SCAN+rVV10": {"on_each_member's_sign": {"agree": 3, "disagree": 0}, "on_each_pair's_order": {"agree": 3, "disagree": 0}, "mean_difference": -1.63, "mean_absolute_difference_as_percent_of_the_mean_size": 3.3, "mean_absolute_difference_in_changes_between_members_as_percent_of_their_mean_size": 4.8}, "PBEsol against r²SCAN+rVV10": {"on_each_member's_sign": {"agree": 3, "disagree": 0}, "on_each_pair's_order": {"agree": 3, "disagree": 0}, "mean_difference": 0.867, "mean_absolute_difference_as_percent_of_the_mean_size": 1.8, "mean_absolute_difference_in_changes_between_members_as_percent_of_their_mean_size": 14.3}, "LDA against r²SCAN+rVV10": {"on_each_member's_sign": {"agree": 3, "disagree": 0}, "on_each_pair's_order": {"agree": 3, "disagree": 0}, "mean_difference": 2.67, "mean_absolute_difference_as_percent_of_the_mean_size": 5.5, "mean_absolute_difference_in_changes_between_members_as_percent_of_their_mean_size": 4.8}}}, {"quantity": "the polarisation that reverses across the cation planes, in μC/cm²", "methods_and_checks": ["DFT, from structures that the learned potential PET-MAD proposed. Each semilocal functional has its own relaxations, and any other method is a single point on those of r²SCAN+rVV10. The nearest checks against measurements follow, for r²SCAN+rVV10. The polarisation by the tetragonal route, against spontaneous ones inferred from Y-doped HfO2 films: 12% off on 3 values (mark 20%). This met our marks. That polarisation, against √3 times the remanent one of (111) HfO2 films with Ce, Y or Zr: 2.1 times as large on 5 values (mark 20%); the changes are 46% off; 2 of 2 go the right way. This missed our marks. A remanent value counts only the part of a film that is polar and switches."], "members": [{"member": "Mg", "r²SCAN+rVV10": 66.5, "r²SCAN": 67.8, "PBEsol": 66.3, "LDA": 66.3}, {"member": "Ca", "r²SCAN+rVV10": 66.5, "r²SCAN": 67.7, "PBEsol": 66.3, "LDA": 66.4}, {"member": "Sr", "r²SCAN+rVV10": 65.9, "r²SCAN": 67.1, "PBEsol": 65.7, "LDA": 65.9}], "agreement": {"margin": 0.3, "all methods": {"on_each_member's_sign": {"agree": 3, "disagree": 0}, "on_each_pair's_order": {"agree": 2, "disagree": 0, "too_close_to_tell": 1}}, "r²SCAN against r²SCAN+rVV10": {"on_each_member's_sign": {"agree": 3, "disagree": 0}, "on_each_pair's_order": {"agree": 2, "disagree": 0, "too_close_to_tell": 1}, "mean_difference": 1.23, "mean_absolute_difference_as_percent_of_the_mean_size": 1.9, "mean_absolute_difference_in_changes_between_members_as_percent_of_their_mean_size": 16.7}, "PBEsol against r²SCAN+rVV10": {"on_each_member's_sign": {"agree": 3, "disagree": 0}, "on_each_pair's_order": {"agree": 2, "disagree": 0, "too_close_to_tell": 1}, "mean_difference": -0.2, "mean_absolute_difference_as_percent_of_the_mean_size": 0.3, "mean_absolute_difference_in_changes_between_members_as_percent_of_their_mean_size": 0.0}, "LDA against r²SCAN+rVV10": {"on_each_member's_sign": {"agree": 3, "disagree": 0}, "on_each_pair's_order": {"agree": 2, "disagree": 0, "too_close_to_tell": 1}, "mean_difference": -0.1, "mean_absolute_difference_as_percent_of_the_mean_size": 0.2, "mean_absolute_difference_in_changes_between_members_as_percent_of_their_mean_size": 33.3}}}]}